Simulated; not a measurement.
{"material": "amorphous SiO₂/largely crystalline HfO₂ with an oxide layer of 75% Zr and 25% Ge", "family": "dipole layers between amorphous silica and largely crystalline hafnia", "design": {"dopant": "Zr", "codopant": "Ge", "share": 25}, "added_cations_1e14_per_cm2": {"Ge": 1.81, "Zr": 5.44}, "method": "Learned potentials made this structure. NEP89 quenched the two films, and PET-MAD relaxed them, and then, with every mass set to 25 u, melted the middle of the stack at 5000 K, held it at 3200 K for 4.5 ps, cooled it to 1400 K in 9 ps and then to 100 K, and relaxed it. r²SCAN at 500 eV (PAW, Γ point, dipole correction) then relaxed it for up to 12 steps, towards 0.12 eV/Å. Atoms tagged 0 stayed where the potentials put them, and those tagged 2 moved as one body. The undoped stacks' and crystalline oxides' values were calculated beforehand in the DFT code, with the same PAW files. A threshold shift is the vacuum step of a blank, which is the same stack with a layer of HfO₂, less this stack's.", "check_against_measurements": "This method missed its check: for six elements, differences between mean shifts were 0.32 V off, where 0.25 was allowed and predicting no change gives 0.44. That supports a large change's direction, and not its size. The other quantities are unchecked. No measured shift was compared for Ge. No measured shift was compared for Zr.", "limits": "There is no silicon channel, gate metal or fixed charge, and the layer was put at the interface by hand. The potentials have no explicit long-range electrostatics. PET-MAD's energies favour large dipoles more than r²SCAN's do, so it probably exaggerates differences between layers. The slab's free faces can set its gap. The melt's height is fixed by an assumed volume for each oxide, which the added thickness mostly repeats.", "note": "This is one small glass. Its step scatters from glass to glass by 0.6 to 1.2 V, depending on the layer, so only the mean of many is a prediction. A state's shares are as the DFT code divides it among the atoms, and another division would give other shares.", "zero_of_the_shifts": "The blank only adds HfO₂ to HfO₂, which should shift nothing, yet its vacuum step lies 0.26 ± 0.05 V from that of the stack with no layer, for an unknown cause. So the zero of these shifts is unsure by about that much, and those from the blank were mostly more negative than the measured ones. This layer's mean shift is negative from the blank and positive from the stack with no layer, so the calculation doesn't show which way it moves a threshold.", "threshold_shift_of_all_cells_V": {"mean": -0.097, "standard_error": 0.07, "cells": 127, "mean_from_the_stack_with_no_layer": 0.168}, "r2SCAN": {"vacuum_step_hafnia_less_silica_eV": -1.634, "slab_gap_eV": 4.346, "highest_filled_state_shares": {"Si": 0.0, "O": 0.96, "Hf": 0.04, "Zr": 0.0, "Ge": 0.0}, "lowest_empty_state_shares": {"Si": 0.0, "O": 0.34, "Hf": 0.13, "Zr": 0.48, "Ge": 0.04}, "threshold_shift_V": 0.09, "largest_force_left_eV_per_angstrom": 0.082, "dopants": {"Ge": {"effective_coordination_number": 4.26, "oxygen_bond_angstrom": 1.78, "share_of_its_oxygens_on_Si": 0.0, "share_of_its_oxygens_on_Hf": 0.44}, "Zr": {"effective_coordination_number": 5.69, "oxygen_bond_angstrom": 2.115, "share_of_its_oxygens_on_Si": 0.22, "share_of_its_oxygens_on_Hf": 0.56}}, "Si_O_Si_bridges": 44, "oxygens_on_one_Si": 8, "O_O_bonds": 0}, "structure_from_the_learned_potentials": {"cell_angstrom": [10.5, 10.5, 29.0], "elements": "Si O Si Si Si O O O O Si O O Si O O O O O Si O O Si O O Si Si O Si O Si O O O O Si O O Si O Si O O O Si Si O Si Si Si O Si O O O Si O O O O O O O O Si O O O O O Si O O Hf O Hf O O O O O O Hf O O O Hf Hf O Hf O O Hf Hf Hf O O Hf O Hf O O Hf Hf Hf O Hf O O O Hf O O Hf Hf Hf O O O O O O Hf O O Hf O O O O O O O O O O Hf O O Hf Hf O O O O O O O Zr O Zr O O O Zr Zr Ge Zr O O Ge O O O Zr O O O O", "tags": "000010011100010000011100110110011101101110000110110000111001101111001000221212122212212122222111211121122122221122122121122111222221111112111111111111111111111111111111", "positions_angstrom": [[8.664, 9.329, 6.181], [10.185, 8.838, 6.12], [7.684, 6.596, 6.034], [7.259, 2.282, 8.46], [8.896, 8.455, 11.217], [2.057, 10.131, 6.102], [5.978, 1.662, 7.666], [2.721, 5.084, 10.928], [4.028, 5.433, 13.247], [2.765, 2.362, 9.056], [9.453, 3.037, 5.187], [3.985, 9.291, 7.577], [4.941, 5.082, 6.207], [10.318, 10.493, 9.306], [10.035, 4.465, 7.436], [1.264, 8.725, 8.166], [8.048, 9.364, 7.701], [1.68, 3.224, 8.234], [7.469, 8.053, 8.501], [6.908, 9.714, 13.206], [3.411, 7.461, 9.459], [1.156, 9.105, 15.36], [6.226, 5.941, 5.691], [8.746, 0.332, 5.571], [5.217, 4.403, 9.208], [3.977, 5.772, 11.653], [8.416, 2.32, 7.345], [9.165, 0.707, 10.229], [4.116, 3.211, 9.332], [5.539, 1.998, 6.121], [4.389, 0.881, 5.85], [0.858, 1.011, 12.644], [10.236, 8.072, 10.356], [7.788, 1.238, 9.578], [3.386, 0.126, 6.892], [2.091, 1.912, 10.46], [0.409, 4.97, 9.856], [2.026, 5.938, 6.055], [1.903, 9.305, 10.703], [3.261, 8.454, 10.781], [6.7, 3.686, 9.098], [6.88, 1.986, 5.198], [7.811, 8.13, 5.433], [4.512, 8.522, 8.879], [0.859, 4.606, 8.35], [9.894, 2.029, 10.778], [0.845, 2.122, 11.47], [1.22, 8.806, 6.544], [1.155, 4.985, 11.293], [5.164, 5.35, 10.59], [9.922, 4.499, 5.808], [8.8, 5.603, 5.412], [1.813, 5.718, 7.656], [5.887, 7.891, 8.36], [1.559, 1.26, 14.078], [2.783, 3.359, 16.375], [3.594, 7.427, 12.01], [4.932, 5.23, 7.811], [3.539, 5.602, 5.589], [0.81, 6.159, 12.309], [1.294, 7.975, 14.189], [0.9, 5.006, 5.291], [4.534, 9.389, 10.293], [0.685, 9.144, 9.602], [7.751, 8.042, 10.109], [8.924, 7.848, 12.752], [4.967, 3.49, 5.897], [1.839, 7.519, 5.802], [3.716, 1.545, 19.466], [8.409, 1.913, 5.774], [7.998, 6.759, 7.649], [3.024, 1.074, 8.135], [6.288, 5.257, 22.287], [7.4, 3.507, 21.996], [10.477, 0.092, 19.454], [10.121, 0.005, 21.799], [5.607, 3.77, 15.236], [7.73, 1.758, 23.81], [6.183, 1.821, 20.1], [4.921, 1.755, 23.762], [10.12, 3.5, 21.795], [3.624, 0.004, 23.385], [6.158, 8.797, 20.131], [2.152, 0.004, 21.993], [7.401, 0.009, 21.997], [0.072, 7.009, 19.456], [1.036, 1.754, 22.276], [0.598, 5.235, 20.214], [1.038, 8.754, 22.278], [2.479, 8.755, 23.808], [2.479, 1.757, 23.802], [8.876, 3.504, 23.383], [1.038, 5.253, 22.277], [10.286, 3.529, 19.656], [5.782, 3.538, 17.948], [8.44, 3.391, 19.28], [6.289, 8.759, 22.285], [10.128, 9.677, 15.58], [6.766, 6.937, 19.456], [6.047, 5.181, 20.188], [4.872, 0.007, 21.802], [3.35, 7.684, 17.526], [4.14, 2.434, 15.231], [8.875, 0.007, 23.385], [7.732, 5.256, 23.813], [9.715, 1.12, 16.308], [10.173, 1.755, 23.755], [4.922, 5.256, 23.761], [2.15, 7.004, 21.995], [6.285, 1.758, 22.286], [2.892, 2.119, 13.78], [0.801, 8.835, 19.992], [3.624, 7.004, 23.387], [3.622, 3.504, 23.386], [5.134, 0.014, 19.589], [10.119, 7.003, 21.795], [4.922, 8.754, 23.758], [8.694, 7.538, 19.367], [2.479, 5.254, 23.807], [8.931, 0.714, 18.352], [2.026, 6.533, 18.451], [8.878, 7.005, 23.386], [7.732, 8.761, 23.812], [6.845, 8.921, 15.955], [2.445, 2.031, 17.942], [5.492, 0.843, 14.875], [4.871, 7.005, 21.802], [10.174, 5.253, 23.752], [4.871, 3.505, 21.803], [2.151, 3.506, 21.99], [10.174, 8.75, 23.754], [5.212, 6.867, 18.101], [10.208, 5.937, 17.692], [3.078, 3.951, 18.815], [0.785, 1.783, 20.129], [5.163, 9.909, 16.337], [0.67, 3.298, 17.852], [7.4, 7.008, 22.002], [7.331, 2.142, 18.224], [4.745, 3.49, 19.72], [8.155, 2.513, 16.409], [6.181, 0.436, 17.889], [4.136, 9.404, 18.195], [2.013, 10.364, 14.777], [0.511, 1.96, 15.114], [1.391, 5.593, 15.101], [1.655, 8.481, 16.744], [5.656, 5.268, 16.764], [4.04, 8.308, 15.582], [10.066, 6.093, 13.87], [3.751, 1.07, 16.677], [9.422, 4.67, 15.536], [7.074, 5.726, 15.444], [7.699, 3.924, 14.535], [8.256, 8.943, 14.596], [8.761, 5.947, 16.597], [1.656, 4.99, 17.076], [7.488, 5.809, 17.822], [0.89, 3.607, 12.106], [6.922, 0.831, 13.794], [8.84, 10.092, 11.363], [7.131, 2.422, 13.221], [9.203, 7.253, 15.442], [2.959, 6.742, 14.429], [8.362, 0.532, 14.837], [0.937, 0.592, 17.761], [3.616, 5.906, 16.296], [8.634, 4.946, 13.146]]}, "structure_after_r2SCAN": {"cell_angstrom": [10.5, 10.5, 29.0], "elements": "Si O Si Si Si O O O O Si O O Si O O O O O Si O O Si O O Si Si O Si O Si O O O O Si O O Si O Si O O O Si Si O Si Si Si O Si O O O Si O O O O O O O O Si O O O O O Si O O Hf O Hf O O O O O O Hf O O O Hf Hf O Hf O O Hf Hf Hf O O Hf O Hf O O Hf Hf Hf O Hf O O O Hf O O Hf Hf Hf O O O O O O Hf O O Hf O O O O O O O O O O Hf O O Hf Hf O O O O O O O Zr O Zr O O O Zr Zr Ge Zr O O Ge O O O Zr O O O O", "tags": "000010011100010000011100110110011101101110000110110000111001101111001000221212122212212122222111211121122122221122122121122111222221111112111111111111111111111111111111", "positions_angstrom": [[8.664, 9.329, 6.181], [10.185, 8.838, 6.12], [7.684, 6.596, 6.034], [7.259, 2.282, 8.46], [8.894, 8.471, 11.167], [2.057, 10.131, 6.102], [5.978, 1.662, 7.666], [2.74, 5.041, 10.852], [4.028, 5.389, 13.176], [2.781, 2.37, 9.04], [9.453, 3.037, 5.187], [3.985, 9.291, 7.577], [4.941, 5.082, 6.207], [10.333, 10.514, 9.275], [10.035, 4.465, 7.436], [1.264, 8.725, 8.166], [8.048, 9.364, 7.701], [1.68, 3.224, 8.234], [7.469, 8.053, 8.501], [6.894, 9.672, 13.041], [3.404, 7.452, 9.428], [1.127, 9.11, 15.202], [6.226, 5.941, 5.691], [8.746, 0.332, 5.571], [5.235, 4.392, 9.185], [3.986, 5.731, 11.593], [8.416, 2.32, 7.345], [9.177, 0.728, 10.19], [4.147, 3.192, 9.31], [5.539, 1.998, 6.121], [4.389, 0.881, 5.85], [0.826, 0.971, 12.528], [10.203, 8.067, 10.277], [7.775, 1.226, 9.571], [3.386, 0.126, 6.892], [2.114, 1.921, 10.441], [0.394, 4.97, 9.845], [2.026, 5.938, 6.055], [1.873, 9.269, 10.708], [3.234, 8.429, 10.754], [6.722, 3.694, 9.08], [6.88, 1.986, 5.198], [7.811, 8.13, 5.433], [4.512, 8.522, 8.879], [0.859, 4.606, 8.35], [9.897, 2.072, 10.698], [0.842, 2.133, 11.409], [1.22, 8.806, 6.544], [1.181, 4.969, 11.252], [5.192, 5.344, 10.555], [9.922, 4.499, 5.808], [8.8, 5.603, 5.412], [1.813, 5.718, 7.656], [5.887, 7.891, 8.36], [1.566, 1.244, 13.936], [2.781, 3.371, 16.134], [3.573, 7.386, 11.967], [4.932, 5.23, 7.811], [3.539, 5.602, 5.589], [0.888, 6.178, 12.237], [1.251, 8.007, 14.014], [0.9, 5.006, 5.291], [4.503, 9.378, 10.295], [0.674, 9.154, 9.584], [7.721, 8.054, 10.106], [8.938, 7.838, 12.677], [4.967, 3.49, 5.897], [1.839, 7.519, 5.802], [3.698, 1.571, 19.222], [8.409, 1.913, 5.774], [7.998, 6.759, 7.649], [3.024, 1.074, 8.135], [6.248, 5.27, 22.027], [7.36, 3.52, 21.737], [10.439, 0.092, 19.205], [10.081, 0.018, 21.539], [5.633, 3.788, 15.003], [7.69, 1.771, 23.551], [6.16, 1.841, 19.847], [4.881, 1.768, 23.503], [10.08, 3.513, 21.535], [3.584, 0.017, 23.126], [6.139, 8.818, 19.883], [2.112, 0.017, 21.734], [7.361, 0.022, 21.738], [0.06, 7.019, 19.223], [0.996, 1.767, 22.016], [0.563, 5.235, 19.97], [0.998, 8.767, 22.019], [2.439, 8.768, 23.549], [2.439, 1.77, 23.542], [8.836, 3.518, 23.124], [0.998, 5.266, 22.017], [10.252, 3.534, 19.401], [5.73, 3.536, 17.69], [8.409, 3.382, 19.038], [6.249, 8.772, 22.025], [10.106, 9.694, 15.418], [6.754, 6.957, 19.218], [6.008, 5.193, 19.934], [4.832, 0.02, 21.543], [3.343, 7.684, 17.343], [4.152, 2.468, 15.006], [8.835, 0.02, 23.126], [7.692, 5.269, 23.553], [9.692, 1.142, 16.102], [10.133, 1.768, 23.496], [4.882, 5.269, 23.502], [2.11, 7.017, 21.735], [6.245, 1.771, 22.026], [2.895, 2.086, 13.581], [0.784, 8.85, 19.758], [3.584, 7.017, 23.127], [3.582, 3.517, 23.126], [5.11, 0.028, 19.338], [10.079, 7.016, 21.535], [4.882, 8.767, 23.499], [8.683, 7.576, 19.1], [2.439, 5.267, 23.548], [8.891, 0.726, 18.104], [2.015, 6.545, 18.271], [8.838, 7.018, 23.127], [7.692, 8.774, 23.553], [6.801, 8.921, 15.802], [2.428, 2.027, 17.696], [5.476, 0.85, 14.64], [4.831, 7.018, 21.542], [10.134, 5.266, 23.492], [4.831, 3.518, 21.544], [2.111, 3.519, 21.731], [10.134, 8.763, 23.495], [5.229, 6.911, 17.861], [10.187, 5.881, 17.51], [3.038, 3.964, 18.566], [0.738, 1.788, 19.883], [5.116, 9.931, 16.107], [0.648, 3.28, 17.611], [7.36, 7.021, 21.742], [7.292, 2.158, 17.969], [4.71, 3.504, 19.467], [8.127, 2.53, 16.168], [6.149, 0.447, 17.644], [4.088, 9.433, 17.977], [2.011, 10.361, 14.65], [0.519, 1.974, 14.944], [1.364, 5.624, 14.959], [1.621, 8.448, 16.57], [5.648, 5.286, 16.524], [3.994, 8.316, 15.38], [10.058, 6.11, 13.741], [3.756, 1.105, 16.445], [9.415, 4.665, 15.332], [7.094, 5.74, 15.238], [7.701, 3.924, 14.304], [8.227, 8.938, 14.47], [8.747, 5.922, 16.415], [1.668, 4.981, 16.9], [7.466, 5.76, 17.627], [0.9, 3.604, 12.077], [6.921, 0.814, 13.575], [8.88, 10.106, 11.324], [7.158, 2.402, 13.002], [9.208, 7.267, 15.325], [2.913, 6.769, 14.258], [8.345, 0.527, 14.642], [0.921, 0.583, 17.542], [3.598, 5.917, 16.123], [8.662, 4.966, 12.944]]}, "run_times": ["melt and quench of 2 cells with the learned potential PET-MAD, 64 runs (168 atoms): 2,061 to 4,903 s each on 4 vCPUs (AMD EPYC, Intel Xeon).", "r²SCAN relaxation, 128 runs (168 atoms): 101 to 600 s each on 16 vCPUs (AMD EPYC, Intel Xeon).", "HSE06 single point, 4 runs (168 atoms): 434 to 776 s each on 16 vCPUs (AMD EPYC, Intel Xeon)."]}